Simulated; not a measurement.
{"formula": "Mg2Si", "space_group": "Fm-3m", "property": "the gap and the moments in a hybrid functional", "method": {"name": "a hybrid functional, starting from the crystal as relaxed in r²SCAN", "program": "dft", "settings": {"hybrid": "B3LYP"}, "run_in": "B3LYP", "as_run": ["The DFT code calculated the crystal as relaxed in r²SCAN, with no atom moved, in B3LYP, which has 20% exact exchange at every range, with parameters fitted to molecules."], "in_general": "Bands and any moments are made self-consistent in the hybrid from the ground state's magnetic order, with atoms held and without spin–orbit coupling. The less a crystal screens, the more exact exchange it needs. In our tests against 125 nonmagnetic solids' measured gaps, HSE06 was mostly nearer where PBE0 gave under 5 eV, which averaged 0.5 too wide. PBE0 was nearer above. Beyond 6.5 eV both fell short. The DFT code gives the levels and the moments, and our own scripts find the band edges among them."}, "notes": ["The DFT code calculated the crystal as relaxed in r²SCAN, with no atom moved, in B3LYP, which has 20% exact exchange at every range, with parameters fitted to molecules."], "values": {"band_gap_by_B3LYP_in_eV": 1.27}, "structure": {"cell": {"a": 6.338}, "sites": [["Mg", "8c", 0.25, 0.25, 0.25], ["Si", "4a", 0, 0, 0]], "relaxed_in": "r²SCAN", "starting_structure": "a measured one from the Crystallography Open Database"}, "notes_on_the_results": {"notes": ["Band gap (B3LYP): 1.27 eV, indirect, from Γ to X. The least direct gap is 3.00 eV, at L. r²SCAN's own gap is 0.44 eV, and its least direct gap is 2.48 eV."]}, "run_times": {"this_calculation": ["B3LYP single point (3 atoms, 6×6×6 k-mesh): 3 s on 16 vCPUs (Intel Xeon).", "B3LYP single point with band energies (3 atoms, 6×6×6 k-mesh, bands at 1 k-point): 4 s on 16 vCPUs (Intel Xeon).", "Together these used 1.9 vCPU-minutes."]}}